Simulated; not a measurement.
{"material": "amorphous Ca₀.₅P₀.₅O₁.₅N₀.₁₇ on Ge", "family": "amorphous insulators on silicon, germanium and other cubic channels", "design": {"channel": "Ge", "host": "Ca", "guest": "P", "share": 0.5, "nitrogen": 0.1}, "what": "one periodic stack of amorphous Ca₀.₅P₀.₅O₁.₅N₀.₁₇ and Ge(001), with two interfaces", "formula": "Ca26Ge88N10O92P26", "method": "A stack is periodic, with two abrupt interfaces on Ge(001), and has no native oxide, interlayer, hydrogen or fixed charge. The insulator has just enough extra anions to take the electrons of the faces' cut bonds. The insulator was melted and quenched between the faces by the learned potential PET-MAD, with every mass set to 25 u, under restraints that keep the channel whole, its back bonds free of anions, the anions apart and the film unpolarised. Then r²SCAN relaxed it for up to about eight steps at one k-point, with the channel's inner planes held, and lined up the two sides by the potentials at their atoms. The insulator's edges are medians over 6 cells of the glass alone, which PET-MAD quenched and r²SCAN relaxed. They are from PBE0 with 1/ε∞ of exact exchange, in one snapshot of PET-MAD's zero-point and 300 K vibrations. The channel's edges are HSE06's at r²SCAN's lattice, with the valence edge raised as spin–orbit coupling raises r²SCAN's. The code is our DFT code, but for the channel's lattice and spin–orbit shift and the glass's ε∞, which are VASP's.", "check_against_measurements": {"summary": "This method failed its check, against internal photoemission from one group on 12 channels and photoemission from seven groups on silicon. Between channels, a change in the insulator's conduction edge over the channel's valence edge was 0.68 eV off (root mean square), where 0.5 was allowed and predicting no change gives 0.70. A change of insulator was 0.69 eV off for electrons, against 0.64, and 0.87 for holes, against 0.92. Without silica, both were about twice as far off as predicting no change. Against internal photoemission, the conduction edges of insulators other than silica lay 0.5 eV too low on silicon, on average, and 0.5 eV too high on germanium. Barriers for holes were 0.7 eV too high on average, and Al₂O₃'s and HfO₂'s on silicon 0.9 to 2.3 eV too high. Nine of the alloy channels weren't compared, SiGe among them. The channel's gap, which the barrier for electrons subtracts, is unchecked, as are the density, the permittivity and the bonds.", "properties": {}}, "caveats": ["The potential feels no long-range field, and it sets where the ions near the interface end up, and so the interface's dipole. Melting eight pairs again in r²SCAN moved their mean barriers by up to 0.7 eV, and the standard errors leave that out.", "A stack has a gap if r²SCAN gives it over 0.3 eV at its one k-point. The others are averaged in, and the mean is unsound if they are the majority.", "By our own rule, a cell is partly crystallised if its cations' strongest Bragg peak is over half a perfect crystal's. Glassy ones have 0.15 to 0.4 of it, and some lie between.", "The hybrid's gaps of these glasses can miss those of real films by about 2 eV either way. Silica's is 9.9 eV against a measured 8.9 (Afanas'ev and Stesmans, 2000)."], "this_stack": {"electron_barrier_ev": 3.462, "hole_barrier_ev": 3.584, "r2scan_gap_at_one_k_point_ev": 0.541}, "mean_of_all_stacks": {"electron_barrier_ev": 4.01, "hole_barrier_ev": 3.037, "percent_with_a_gap": 50.0}, "partly_crystallised": false, "strongest_bragg_peak_of_the_cations": 0.193, "mean_atom_of_the_channel_faces": {"bonds_to_insulator_anions": 1.938, "bonds_to_insulator_cations": 0.0, "bonds_along_the_face": 0.0, "share_with_under_four_bonds": 0.062}, "largest_force_left_ev_angstrom": 0.142, "quench_ps": 13.8, "structure_from_learned_potential": {"lattice_angstrom": [[11.361, 0.0, 0.0], [0.0, 11.361, 0.0], [0.0, 0.0, 38.35]], "sites_fractional": [["Ge", 0.0216, 0.0098, 0.3651], ["Ge", 0.2212, 0.2386, 0.3703], ["Ge", 0.9512, 0.4274, 0.3738], ["Ge", 0.3236, 0.8196, 0.3703], ["Ge", 0.5248, 0.0288, 0.3687], ["Ge", 0.7291, 0.2306, 0.3659], ["Ge", 0.535, 0.5261, 0.3742], ["Ge", 0.7377, 0.7366, 0.3664], ["Ge", 0.111, 0.3686, 0.3322], ["Ge", 0.3786, 0.1385, 0.3346], ["Ge", 0.1431, 0.8702, 0.3335], ["Ge", 0.3844, 0.6312, 0.3385], ["Ge", 0.6242, 0.3814, 0.3328], ["Ge", 0.8714, 0.1199, 0.3311], ["Ge", 0.6256, 0.8818, 0.3318], ["Ge", 0.8818, 0.6092, 0.3375], ["Ge", 0.996, 0.245, 0.2945], ["Ge", 0.257, 0.007, 0.2967], ["Ge", 0.0039, 0.7444, 0.2992], ["Ge", 0.249, 0.504, 0.2998], ["Ge", 0.5, 0.2576, 0.2963], ["Ge", 0.7512, 0.997, 0.2947], ["Ge", 0.4999, 0.7512, 0.2968], ["Ge", 0.7536, 0.5011, 0.2966], ["Ge", 0.125, 0.125, 0.2592], ["Ge", 0.375, 0.375, 0.2592], ["Ge", 0.125, 0.625, 0.2592], ["Ge", 0.375, 0.875, 0.2592], ["Ge", 0.625, 0.125, 0.2592], ["Ge", 0.875, 0.375, 0.2592], ["Ge", 0.625, 0.625, 0.2592], ["Ge", 0.875, 0.875, 0.2592], ["Ge", 0.0, 0.0, 0.2222], ["Ge", 0.25, 0.25, 0.2222], ["Ge", 0.0, 0.5, 0.2222], ["Ge", 0.25, 0.75, 0.2222], ["Ge", 0.5, 0.0, 0.2222], ["Ge", 0.75, 0.25, 0.2222], ["Ge", 0.5, 0.5, 0.2222], ["Ge", 0.75, 0.75, 0.2222], ["Ge", 0.125, 0.375, 0.1852], ["Ge", 0.375, 0.125, 0.1852], ["Ge", 0.125, 0.875, 0.1852], ["Ge", 0.375, 0.625, 0.1852], ["Ge", 0.625, 0.375, 0.1852], ["Ge", 0.875, 0.125, 0.1852], ["Ge", 0.625, 0.875, 0.1852], ["Ge", 0.875, 0.625, 0.1852], ["Ge", 0.0, 0.25, 0.1481], ["Ge", 0.25, 0.0, 0.1481], ["Ge", 0.0, 0.75, 0.1481], ["Ge", 0.25, 0.5, 0.1481], ["Ge", 0.5, 0.25, 0.1481], ["Ge", 0.75, 0.0, 0.1481], ["Ge", 0.5, 0.75, 0.1481], ["Ge", 0.75, 0.5, 0.1481], ["Ge", 0.125, 0.125, 0.1111], ["Ge", 0.375, 0.375, 0.1111], ["Ge", 0.125, 0.625, 0.1111], ["Ge", 0.375, 0.875, 0.1111], ["Ge", 0.625, 0.125, 0.1111], ["Ge", 0.875, 0.375, 0.1111], ["Ge", 0.625, 0.625, 0.1111], ["Ge", 0.875, 0.875, 0.1111], ["Ge", 0.0043, 0.9983, 0.075], ["Ge", 0.2538, 0.2491, 0.0743], ["Ge", 0.0029, 0.4974, 0.0721], ["Ge", 0.2519, 0.7509, 0.0715], ["Ge", 0.5073, 0.9984, 0.0722], ["Ge", 0.7523, 0.2489, 0.0711], ["Ge", 0.4978, 0.5044, 0.0731], ["Ge", 0.7577, 0.7439, 0.073], ["Ge", 0.1249, 0.3649, 0.0364], ["Ge", 0.3947, 0.1422, 0.0374], ["Ge", 0.1313, 0.8865, 0.0361], ["Ge", 0.3792, 0.629, 0.0325], ["Ge", 0.6262, 0.3858, 0.0357], ["Ge", 0.8862, 0.116, 0.036], ["Ge", 0.6365, 0.8689, 0.0361], ["Ge", 0.893, 0.6318, 0.0331], ["Ge", 0.0231, 0.2176, 0.9956], ["Ge", 0.2544, 0.0314, 0.0042], ["Ge", 0.0099, 0.7735, 0.9944], ["Ge", 0.2604, 0.4804, 0.0004], ["Ge", 0.4924, 0.2872, 0.9942], ["Ge", 0.7866, 0.9697, 0.9998], ["Ge", 0.5259, 0.7411, 0.9953], ["Ge", 0.7369, 0.5284, 0.0], ["O", 0.1861, 0.4484, 0.4613], ["Ca", 0.219, 0.6573, 0.6245], ["P", 0.8989, 0.3649, 0.7422], ["O", 0.6484, 0.9456, 0.9086], ["O", 0.9026, 0.3688, 0.7829], ["N", 0.4113, 0.9292, 0.3889], ["O", 0.7233, 0.5443, 0.7718], ["O", 0.9385, 0.7341, 0.6622], ["P", 0.7044, 0.6462, 0.7993], ["O", 0.3274, 0.1331, 0.7926], ["O", 0.9374, 0.896, 0.613], ["O", 0.8785, 0.2208, 0.8538], ["O", 0.7861, 0.6194, 0.8294], ["O", 0.2646, 0.8595, 0.5119], ["O", 0.5017, 0.2018, 0.7589], ["N", 0.7562, 0.0263, 0.8514], ["O", 0.7166, 0.7666, 0.7844], ["O", 0.5906, 0.4937, 0.6295], ["O", 0.9974, 0.9463, 0.4089], ["O", 0.5009, 0.801, 0.9539], ["P", 0.8933, 0.8793, 0.4286], ["O", 0.4548, 0.3867, 0.5994], ["P", 0.7502, 0.1689, 0.8523], ["O", 0.8204, 0.8144, 0.4005], ["O", 0.152, 0.2847, 0.8821], ["O", 0.0588, 0.5665, 0.8265], ["O", 0.8398, 0.3256, 0.3891], ["O", 0.0105, 0.5886, 0.5412], ["O", 0.8915, 0.8695, 0.9778], ["Ca", 0.8914, 0.4452, 0.8393], ["Ca", 0.1465, 0.1003, 0.4436], ["Ca", 0.2974, 0.8423, 0.9297], ["O", 0.7081, 0.061, 0.9722], ["O", 0.5717, 0.6294, 0.8099], ["O", 0.6382, 0.5226, 0.9146], ["O", 0.0491, 0.2703, 0.4523], ["P", 0.9926, 0.7946, 0.632], ["Ca", 0.9011, 0.9236, 0.5037], ["P", 0.3876, 0.1337, 0.752], ["N", 0.1805, 0.7499, 0.8104], ["O", 0.2796, 0.6441, 0.9249], ["Ca", 0.2303, 0.6034, 0.8644], ["O", 0.0865, 0.1447, 0.7799], ["O", 0.4505, 0.7756, 0.5401], ["O", 0.4612, 0.4435, 0.7905], ["O", 0.3951, 0.9481, 0.8215], ["O", 0.5662, 0.2545, 0.9551], ["O", 0.3725, 0.5481, 0.639], ["O", 0.2312, 0.821, 0.8713], ["O", 0.6091, 0.0217, 0.5606], ["N", 0.1001, 0.7367, 0.9564], ["O", 0.8319, 0.4236, 0.8983], ["Ca", 0.6451, 0.7358, 0.9165], ["P", 0.4572, 0.448, 0.6391], ["O", 0.9985, 0.8083, 0.5434], ["O", 0.4849, 0.464, 0.4116], ["Ca", 0.1551, 0.3258, 0.7605], ["O", 0.3422, 0.6685, 0.7438], ["O", 0.2569, 0.7639, 0.5725], ["O", 0.9791, 0.7033, 0.7787], ["O", 0.2217, 0.037, 0.5494], ["P", 0.0908, 0.0115, 0.783], ["N", 0.1708, 0.9843, 0.8221], ["P", 0.3158, 0.087, 0.8984], ["O", 0.9806, 0.2382, 0.9517], ["O", 0.7797, 0.4463, 0.9607], ["N", 0.3117, 0.14, 0.856], ["P", 0.9547, 0.6912, 0.5604], ["Ca", 0.5139, 0.2641, 0.815], ["O", 0.5856, 0.5156, 0.7196], ["P", 0.1511, 0.8454, 0.8405], ["O", 0.5368, 0.0161, 0.4971], ["N", 0.2323, 0.3009, 0.4138], ["O", 0.1246, 0.114, 0.3826], ["O", 0.0415, 0.4503, 0.4127], ["O", 0.5845, 0.5386, 0.564], ["O", 0.5758, 0.4346, 0.8445], ["O", 0.9899, 0.4479, 0.7273], ["O", 0.7408, 0.0872, 0.5089], ["P", 0.7646, 0.962, 0.889], ["O", 0.7816, 0.6204, 0.7122], ["P", 0.1239, 0.3646, 0.4353], ["Ca", 0.3316, 0.8446, 0.7679], ["Ca", 0.6348, 0.7316, 0.556], ["O", 0.9638, 0.9729, 0.7898], ["O", 0.1037, 0.9965, 0.494], ["Ca", 0.8794, 0.1616, 0.786], ["O", 0.4015, 0.0095, 0.7407], ["O", 0.2118, 0.3189, 0.8193], ["O", 0.8021, 0.8325, 0.8813], ["Ca", 0.7716, 0.2178, 0.9402], ["P", 0.3206, 0.7551, 0.537], ["O", 0.6982, 0.8764, 0.5184], ["N", 0.3119, 0.0675, 0.4858], ["P", 0.1552, 0.6137, 0.9395], ["O", 0.6612, 0.3359, 0.5835], ["P", 0.4969, 0.5157, 0.8226], ["O", 0.8571, 0.029, 0.9112], ["O", 0.6403, 0.6371, 0.9818], ["O", 0.4014, 0.5773, 0.8423], ["O", 0.3652, 0.3738, 0.9794], ["P", 0.4375, 0.1229, 0.4955], ["O", 0.3614, 0.1905, 0.9199], ["O", 0.1613, 0.144, 0.9842], ["O", 0.455, 0.3573, 0.6666], ["O", 0.6399, 0.638, 0.3875], ["O", 0.304, 0.2161, 0.7333], ["P", 0.6511, 0.0007, 0.5238], ["Ca", 0.5269, 0.3582, 0.9007], ["Ca", 0.9646, 0.7565, 0.907], ["O", 0.9476, 0.7992, 0.4557], ["O", 0.1902, 0.0515, 0.9078], ["P", 0.7701, 0.5076, 0.9227], ["Ca", 0.9717, 0.6562, 0.7173], ["Ca", 0.5302, 0.1873, 0.5793], ["O", 0.7022, 0.208, 0.8165], ["O", 0.823, 0.688, 0.5631], ["Ca", 0.0138, 0.1373, 0.8942], ["N", 0.1611, 0.4988, 0.9639], ["O", 0.1554, 0.5751, 0.7684], ["Ca", 0.8558, 0.8422, 0.8198], ["Ca", 0.4493, 0.3812, 0.7293], ["O", 0.1261, 0.822, 0.6365], ["O", 0.6732, 0.2165, 0.8827], ["O", 0.0235, 0.8439, 0.8532], ["O", 0.9107, 0.2373, 0.732], ["O", 0.1576, 0.9441, 0.756], ["P", 0.5877, 0.4425, 0.59], ["P", 0.2412, 0.5913, 0.7333], ["O", 0.77, 0.4024, 0.7282], ["N", 0.6345, 0.1268, 0.3905], ["Ca", 0.5238, 0.0298, 0.9472], ["O", 0.1664, 0.6421, 0.7041], ["O", 0.0803, 0.588, 0.9063], ["O", 0.4011, 0.9854, 0.8992], ["Ca", 0.6714, 0.1094, 0.4506], ["O", 0.8202, 0.9745, 0.4465], ["Ca", 0.1135, 0.6079, 0.4932], ["P", 0.2518, 0.2851, 0.855], ["Ca", 0.1182, 0.9121, 0.5821], ["O", 0.3565, 0.3555, 0.868], ["P", 0.7101, 0.5299, 0.7301], ["P", 0.2255, 0.9958, 0.5121], ["P", 0.0862, 0.6528, 0.7968], ["Ca", 0.3849, 0.3731, 0.4488], ["O", 0.0115, 0.6887, 0.5998], ["O", 0.2844, 0.6467, 0.5165], ["O", 0.483, 0.1977, 0.4649], ["O", 0.8216, 0.6318, 0.9253], ["O", 0.4422, 0.1897, 0.5295], ["O", 0.3412, 0.9721, 0.972], ["Ca", 0.2044, 0.2998, 0.9409], ["O", 0.2709, 0.4619, 0.7279], ["P", 0.3066, 0.0437, 0.8234]]}, "structure_after_r2scan": {"lattice_angstrom": [[11.361, 0.0, 0.0], [0.0, 11.361, 0.0], [0.0, 0.0, 38.35]], "sites_fractional": [["Ge", 0.0169, 0.0116, 0.3656], ["Ge", 0.2183, 0.235, 0.3712], ["Ge", 0.9529, 0.4261, 0.3741], ["Ge", 0.3158, 0.8229, 0.372], ["Ge", 0.5259, 0.0299, 0.369], ["Ge", 0.7281, 0.2331, 0.3665], ["Ge", 0.5303, 0.5288, 0.3738], ["Ge", 0.7348, 0.7343, 0.3662], ["Ge", 0.1116, 0.3663, 0.3327], ["Ge", 0.374, 0.1355, 0.3354], ["Ge", 0.1379, 0.8709, 0.3349], ["Ge", 0.3841, 0.6388, 0.3384], ["Ge", 0.6215, 0.3821, 0.3335], ["Ge", 0.8682, 0.1205, 0.3319], ["Ge", 0.6256, 0.8802, 0.3323], ["Ge", 0.8796, 0.6082, 0.3383], ["Ge", 0.995, 0.2439, 0.2946], ["Ge", 0.2539, 0.0047, 0.297], ["Ge", 0.0026, 0.7432, 0.2991], ["Ge", 0.2498, 0.5059, 0.2998], ["Ge", 0.4988, 0.2558, 0.2964], ["Ge", 0.7504, 0.9962, 0.2946], ["Ge", 0.501, 0.7518, 0.2961], ["Ge", 0.7524, 0.4995, 0.2965], ["Ge", 0.125, 0.125, 0.2592], ["Ge", 0.375, 0.375, 0.2592], ["Ge", 0.125, 0.625, 0.2592], ["Ge", 0.375, 0.875, 0.2592], ["Ge", 0.625, 0.125, 0.2592], ["Ge", 0.875, 0.375, 0.2592], ["Ge", 0.625, 0.625, 0.2592], ["Ge", 0.875, 0.875, 0.2592], ["Ge", 0.0, 0.0, 0.2222], ["Ge", 0.25, 0.25, 0.2222], ["Ge", 0.0, 0.5, 0.2222], ["Ge", 0.25, 0.75, 0.2222], ["Ge", 0.5, 0.0, 0.2222], ["Ge", 0.75, 0.25, 0.2222], ["Ge", 0.5, 0.5, 0.2222], ["Ge", 0.75, 0.75, 0.2222], ["Ge", 0.125, 0.375, 0.1852], ["Ge", 0.375, 0.125, 0.1852], ["Ge", 0.125, 0.875, 0.1852], ["Ge", 0.375, 0.625, 0.1852], ["Ge", 0.625, 0.375, 0.1852], ["Ge", 0.875, 0.125, 0.1852], ["Ge", 0.625, 0.875, 0.1852], ["Ge", 0.875, 0.625, 0.1852], ["Ge", 0.0, 0.25, 0.1481], ["Ge", 0.25, 0.0, 0.1481], ["Ge", 0.0, 0.75, 0.1481], ["Ge", 0.25, 0.5, 0.1481], ["Ge", 0.5, 0.25, 0.1481], ["Ge", 0.75, 0.0, 0.1481], ["Ge", 0.5, 0.75, 0.1481], ["Ge", 0.75, 0.5, 0.1481], ["Ge", 0.125, 0.125, 0.1111], ["Ge", 0.375, 0.375, 0.1111], ["Ge", 0.125, 0.625, 0.1111], ["Ge", 0.375, 0.875, 0.1111], ["Ge", 0.625, 0.125, 0.1111], ["Ge", 0.875, 0.375, 0.1111], ["Ge", 0.625, 0.625, 0.1111], ["Ge", 0.875, 0.875, 0.1111], ["Ge", 0.0026, 0.9992, 0.0755], ["Ge", 0.2484, 0.2518, 0.0751], ["Ge", 0.0001, 0.4982, 0.0724], ["Ge", 0.2489, 0.7516, 0.0727], ["Ge", 0.5041, 0.0004, 0.0729], ["Ge", 0.749, 0.2499, 0.0724], ["Ge", 0.4941, 0.5053, 0.074], ["Ge", 0.7532, 0.747, 0.073], ["Ge", 0.1189, 0.3638, 0.0362], ["Ge", 0.3834, 0.1395, 0.0388], ["Ge", 0.128, 0.8845, 0.0368], ["Ge", 0.3695, 0.6257, 0.0339], ["Ge", 0.6175, 0.3813, 0.0372], ["Ge", 0.8772, 0.115, 0.0376], ["Ge", 0.628, 0.8708, 0.0355], ["Ge", 0.8858, 0.6306, 0.0334], ["Ge", 0.0155, 0.2125, 0.9974], ["Ge", 0.2471, 0.03, 0.0042], ["Ge", 0.0018, 0.7742, 0.9964], ["Ge", 0.2527, 0.4789, 0.0005], ["Ge", 0.4767, 0.2844, 0.9973], ["Ge", 0.7789, 0.9723, 0.0001], ["Ge", 0.5121, 0.7375, 0.9973], ["Ge", 0.7235, 0.5279, 0.0029], ["O", 0.1845, 0.4426, 0.4632], ["Ca", 0.1937, 0.6678, 0.6374], ["P", 0.8678, 0.3493, 0.7471], ["O", 0.6367, 0.9133, 0.9139], ["O", 0.8689, 0.3548, 0.7876], ["N", 0.3846, 0.9573, 0.3848], ["O", 0.6688, 0.5227, 0.7757], ["O", 0.9145, 0.7348, 0.6692], ["P", 0.6737, 0.6091, 0.8078], ["O", 0.2944, 0.1341, 0.7927], ["O", 0.9067, 0.905, 0.6225], ["O", 0.8487, 0.1961, 0.8613], ["O", 0.7692, 0.5692, 0.8321], ["O", 0.2419, 0.8582, 0.5196], ["O", 0.4726, 0.1865, 0.757], ["N", 0.7249, 0.005, 0.8559], ["O", 0.6755, 0.7345, 0.7967], ["O", 0.5665, 0.4929, 0.6298], ["O", 0.9854, 0.9528, 0.4097], ["O", 0.4767, 0.788, 0.9556], ["P", 0.8808, 0.8842, 0.4287], ["O", 0.4305, 0.3899, 0.599], ["P", 0.72, 0.1468, 0.8593], ["O", 0.8113, 0.8177, 0.4003], ["O", 0.0847, 0.2608, 0.8763], ["O", 0.0443, 0.5554, 0.8248], ["O", 0.8386, 0.3288, 0.3893], ["O", 0.9934, 0.6082, 0.5475], ["O", 0.8837, 0.8694, 0.9808], ["Ca", 0.8909, 0.4173, 0.8453], ["Ca", 0.1403, 0.0949, 0.4451], ["Ca", 0.282, 0.8469, 0.9295], ["O", 0.7112, 0.0621, 0.9696], ["O", 0.5503, 0.5843, 0.8255], ["O", 0.6141, 0.4982, 0.9168], ["O", 0.0475, 0.2671, 0.4541], ["P", 0.966, 0.8033, 0.6398], ["Ca", 0.8868, 0.9241, 0.5043], ["P", 0.3545, 0.1252, 0.7514], ["N", 0.1523, 0.7494, 0.8112], ["O", 0.2603, 0.6481, 0.9238], ["Ca", 0.2051, 0.5936, 0.8654], ["O", 0.054, 0.1435, 0.7834], ["O", 0.4269, 0.7889, 0.5515], ["O", 0.4568, 0.4162, 0.7881], ["O", 0.3721, 0.9618, 0.8251], ["O", 0.5464, 0.2414, 0.9585], ["O", 0.3493, 0.5481, 0.6407], ["O", 0.215, 0.82, 0.8713], ["O", 0.5998, 0.0243, 0.5625], ["N", 0.0847, 0.7395, 0.957], ["O", 0.8129, 0.4073, 0.9025], ["Ca", 0.6114, 0.7111, 0.9174], ["P", 0.4331, 0.4478, 0.6389], ["O", 0.9671, 0.8272, 0.5516], ["O", 0.4817, 0.4651, 0.4114], ["Ca", 0.1309, 0.3193, 0.7619], ["O", 0.3117, 0.6758, 0.741], ["O", 0.2309, 0.7798, 0.5824], ["O", 0.9453, 0.6997, 0.7828], ["O", 0.1935, 0.0412, 0.5534], ["P", 0.0609, 0.0103, 0.786], ["N", 0.145, 0.9842, 0.8246], ["P", 0.2954, 0.0946, 0.9002], ["O", 0.9659, 0.2335, 0.9537], ["O", 0.76, 0.4399, 0.9639], ["N", 0.2845, 0.1539, 0.8577], ["P", 0.9318, 0.7061, 0.5673], ["Ca", 0.4876, 0.2327, 0.814], ["O", 0.564, 0.5072, 0.7175], ["P", 0.1278, 0.8425, 0.8424], ["O", 0.5223, 0.0133, 0.4997], ["N", 0.2298, 0.2962, 0.4151], ["O", 0.119, 0.1144, 0.3839], ["O", 0.0414, 0.4463, 0.4138], ["O", 0.5644, 0.5406, 0.5645], ["O", 0.4849, 0.3922, 0.8506], ["O", 0.9657, 0.4265, 0.7326], ["O", 0.7283, 0.0826, 0.5097], ["P", 0.7429, 0.9232, 0.8896], ["O", 0.76, 0.6163, 0.7225], ["P", 0.1221, 0.3604, 0.4364], ["Ca", 0.3002, 0.8413, 0.7711], ["Ca", 0.6143, 0.7341, 0.5589], ["O", 0.9358, 0.9683, 0.7939], ["O", 0.0875, 0.9948, 0.4963], ["Ca", 0.8445, 0.15, 0.7914], ["O", 0.3638, 0.9992, 0.7417], ["O", 0.1885, 0.3268, 0.8204], ["O", 0.7619, 0.7945, 0.8766], ["Ca", 0.7541, 0.2344, 0.9432], ["P", 0.2976, 0.7639, 0.5478], ["O", 0.6817, 0.8735, 0.5206], ["N", 0.2961, 0.0614, 0.4907], ["P", 0.1391, 0.617, 0.9402], ["O", 0.638, 0.3366, 0.5841], ["P", 0.4513, 0.4829, 0.8225], ["O", 0.856, 0.9579, 0.9097], ["O", 0.6257, 0.6328, 0.9837], ["O", 0.3417, 0.5523, 0.8283], ["O", 0.3604, 0.3784, 0.98], ["P", 0.4217, 0.1188, 0.4987], ["O", 0.3247, 0.2015, 0.9223], ["O", 0.1472, 0.1355, 0.9847], ["O", 0.4297, 0.3537, 0.6656], ["O", 0.6341, 0.6409, 0.388], ["O", 0.2734, 0.2087, 0.7324], ["P", 0.6376, 0.9991, 0.5256], ["Ca", 0.4787, 0.3413, 0.908], ["Ca", 0.933, 0.7542, 0.9101], ["O", 0.9333, 0.8061, 0.4563], ["O", 0.1754, 0.0418, 0.9086], ["P", 0.7468, 0.4941, 0.9251], ["Ca", 0.9507, 0.6401, 0.7203], ["Ca", 0.5139, 0.1827, 0.5828], ["O", 0.673, 0.1917, 0.8239], ["O", 0.8007, 0.6928, 0.5703], ["Ca", 0.9878, 0.0981, 0.8972], ["N", 0.1504, 0.5031, 0.9651], ["O", 0.1176, 0.5927, 0.7632], ["Ca", 0.8313, 0.8237, 0.8199], ["Ca", 0.4284, 0.3697, 0.7277], ["O", 0.0977, 0.8348, 0.6453], ["O", 0.6462, 0.1921, 0.8906], ["O", 0.0016, 0.8383, 0.8559], ["O", 0.8704, 0.2216, 0.7369], ["O", 0.1259, 0.9439, 0.7585], ["P", 0.5646, 0.4434, 0.5901], ["P", 0.2175, 0.5891, 0.7319], ["O", 0.7439, 0.3948, 0.7316], ["N", 0.6285, 0.1335, 0.3917], ["Ca", 0.521, 0.0257, 0.9475], ["O", 0.1477, 0.6212, 0.6991], ["O", 0.0584, 0.5852, 0.9086], ["O", 0.3916, 0.0034, 0.9001], ["Ca", 0.6548, 0.1071, 0.4519], ["O", 0.8045, 0.9778, 0.4462], ["Ca", 0.1152, 0.5785, 0.5043], ["P", 0.2006, 0.2897, 0.8575], ["Ca", 0.0895, 0.9263, 0.5902], ["O", 0.2636, 0.3776, 0.8815], ["P", 0.6809, 0.5207, 0.7342], ["P", 0.2044, 0.9946, 0.5167], ["P", 0.0597, 0.6515, 0.7973], ["Ca", 0.3831, 0.3704, 0.4481], ["O", 0.9882, 0.703, 0.6067], ["O", 0.2686, 0.6478, 0.5301], ["O", 0.4651, 0.1917, 0.4674], ["O", 0.7934, 0.6196, 0.9264], ["O", 0.43, 0.1868, 0.5324], ["O", 0.3348, 0.9747, 0.9716], ["Ca", 0.1561, 0.3177, 0.9353], ["O", 0.2524, 0.4601, 0.7328], ["P", 0.2773, 0.0513, 0.8255]]}, "definitions": "The barrier for holes is the channel's valence edge less the insulator's, and that for electrons is the insulator's conduction edge less the channel's. By our own rule, the glass's valence edge passes over one filled level for every 20 anions, which in oxides usually puts it 0.2 to 0.7 eV under the highest, and with nitrogen can put it further. Its conduction edge passes over up to as many empty levels that are spread over fewer than ten atoms.", "run_times": ["r²SCAN and HSE06 on the channel's crystal in our DFT code (8 atoms): 44 s on 16 vCPUs (Intel Xeon).", "melt, quench and vibrations of the glass with PET-MAD, 6 runs (112 atoms): 1,315 to 1,462 s each on 4 vCPUs (Intel Xeon).", "r²SCAN relaxation of the glass in our DFT code, 6 runs (112 atoms): 296 to 621 s each on 16 vCPUs (AMD EPYC, Intel Xeon).", "levels of the glass in our DFT code, once with HSE06 and twice with dielectric-dependent PBE0, 6 runs (112 atoms): 212 to 486 s each on 16 vCPUs (AMD EPYC).", "melt and quench of the insulator on the channel with PET-MAD, 10 runs (242 atoms): 621 to 2,629 s each on 16 vCPUs (AMD EPYC, Intel Xeon).", "r²SCAN relaxation of the stack in our DFT code, 10 runs (242 atoms): 338 to 1,122 s each on 16 vCPUs (AMD EPYC, Intel Xeon)."]}